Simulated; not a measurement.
{"formula": "TaPt14Cu", "space_group": "P4/mmm", "property": "plasma frequency and Fermi velocity", "method": {"name": "r²SCAN", "program": "The DFT code and BoltzTraP2 26.3.1", "known_error": "In our tests on 28 metals, its plasma frequencies missed the measured ones by 13% in the median and were mostly too high, most of all in the magnets Fe and FeSn, at 1.7 and 2.6 times the measured."}, "notes": ["BoltzTraP2 interpolated the bands from 3600 irreducible k-points. The sums over the Fermi surface are at 300 K, without spin–orbit coupling. The plasma frequency is Drude's, unscreened. All electrons are taken to have one mean free path λ, which isn't calculated. Correlations that make electrons heavier are left out."], "values": {"plasma_frequency_eV": 4.63, "rms_fermi_velocity_1e5_m_per_s": 3.25, "resistivity_times_mean_free_path_1e-16_ohm_m2": 8.59, "lowest_plasma_frequency_eV": 4.06, "highest_plasma_frequency_eV": 4.89, "resistivity_times_mean_free_path_along_best_axis_1e-16_ohm_m2": 8.04, "resistivity_times_mean_free_path_along_worst_axis_1e-16_ohm_m2": 9.95}, "structure": {"cell": {"a": 5.551, "c": 7.879}, "sites": [["Ta", "1a", 0, 0, 0], ["Pt", "1b", 0, 0, 0.5], ["Pt", "1d", 0.5, 0.5, 0.5], ["Pt", "2e", 0, 0.5, 0.5], ["Pt", "2f", 0, 0.5, 0], ["Pt", "8r", 0.25, 0.25, 0.2426], ["Cu", "1c", 0.5, 0.5, 0]], "relaxed_in": "r²SCAN", "starting_structure": "a calculated one from the Alexandria database"}, "ground_state": {"method": "r²SCAN", "program": "dft", "energy_above_hull_meV_per_atom": 41, "magnetic_order": "none"}, "notes_on_the_results": {"notes": ["The plasma frequency is 4.89 eV in the ab plane and 4.06 along c, with a root mean square of 4.63. On their own k-mesh, these sums have 1.18 states per eV and atom at the Fermi level.", "The resistivity times λ is 8.04 × 10⁻¹⁶ Ω m² in the ab plane and 9.95 along c, with a harmonic mean of 8.59."]}, "run_times": {"this_property": ["r²SCAN single point with band energies, 18 runs (16 atoms, 245 k-points): from 20 s (bands at 320 k-points) to 72 s (bands at 600 k-points) on 16 vCPUs, summing to 14 min.", "BoltzTraP2, band interpolation and Boltzmann transport, 5 runs (16 atoms, 18 bands): from 5 s (40 irreducible k-points) to 22 s (1,404 irreducible k-points) on 4 vCPUs (AMD EPYC), summing to 54 s.", "BoltzTraP2, band interpolation and Boltzmann transport (16 atoms, 18 bands, 3,600 irreducible k-points): 73 s on 32 vCPUs (Intel Xeon).", "Together these used 4.3 vCPU-hours."]}}